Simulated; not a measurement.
{"material": "amorphous Hf₅₉Al₄₁ oxide", "nominal_atomic_percent": {"Al": 14.67, "Hf": 21.11, "O": 64.22}, "how_its_cells_were_made": "The learned potential PET-MAD-S 1.6 cooled 6 melts of about 100 atoms (starting temperature 4300 to 4500 K) at 94 to 98 K/ps, with its pressure corrected to DFT's, to 45% of their starting temperature, and then to 300 K in a few ps. VASP, in r²SCAN+rVV10 without spin, then relaxed each glass's atoms and volume at 0 K. Springs kept the hot anions from pairing. So fast a quench leaves more disorder than a real glass has, and the composition may really crystallise or unmix.", "cell": "Number 4 of 6. One cell's values scatter about the glass's.", "atoms_in_the_cell": {"Al": 14, "Hf": 21, "O": 63}, "structure": {"method": "A learned potential's quench, last relaxed in r²SCAN+rVV10 by our DFT code.", "cubic_cell_side_angstrom": 10.229, "positions_angstrom": {"Al": [[6.93, 7.47, 9.45], [8.97, 1.67, 2.61], [1.61, 1.27, 3.21], [1.77, 7.94, 7.5], [3.18, 4.38, 10.1], [6.71, 9.92, 7.61], [0.63, 5.04, 9.18], [4.26, 6.9, 10.09], [0.86, 7.07, 2.38], [2.01, 6.21, 4.75], [3.69, 5.36, 2.76], [0.02, 5.21, 6.68], [1.37, 7.54, 10.15], [9.98, 10.01, 7.98]], "Hf": [[8.3, 5.1, 4.26], [6.95, 0.53, 0.84], [8.2, 2.14, 5.61], [7.78, 4.42, 1.1], [0.99, 2.61, 5.64], [3.98, 9.6, 9.07], [3.85, 1.95, 1.14], [0.74, 3.96, 1.98], [8.17, 7.9, 1.97], [8.88, 2.57, 9.0], [6.54, 9.87, 4.33], [3.68, 0.67, 5.94], [3.4, 4.79, 6.74], [5.23, 7.12, 4.98], [6.49, 5.22, 7.57], [5.74, 2.39, 8.6], [8.34, 7.78, 6.37], [0.32, 9.46, 4.66], [3.89, 8.96, 2.42], [5.74, 2.93, 3.54], [0.62, 10.11, 0.76]], "O": [[7.28, 1.03, 8.96], [8.39, 9.24, 7.78], [4.58, 8.45, 0.58], [6.98, 3.64, 4.99], [5.04, 1.43, 4.71], [1.02, 9.86, 2.81], [2.21, 8.03, 1.47], [10.1, 8.09, 1.16], [10.16, 3.94, 7.95], [4.95, 0.73, 7.58], [0.37, 8.84, 6.61], [9.94, 0.88, 9.45], [3.79, 5.62, 0.93], [8.62, 9.06, 4.66], [0.8, 8.89, 9.12], [6.43, 8.54, 6.06], [4.4, 3.23, 9.8], [1.16, 7.66, 4.07], [8.2, 2.17, 0.9], [1.82, 5.54, 2.97], [5.84, 2.16, 1.71], [2.57, 0.37, 0.16], [9.38, 6.23, 2.76], [7.43, 1.51, 3.67], [2.9, 7.54, 9.08], [7.58, 3.09, 7.41], [5.05, 3.74, 7.29], [2.2, 3.28, 0.8], [1.51, 4.73, 5.79], [0.52, 6.44, 8.01], [7.39, 8.79, 0.33], [2.56, 6.93, 6.27], [0.45, 1.77, 1.81], [1.84, 0.68, 5.02], [2.44, 4.76, 8.59], [6.79, 7.75, 3.53], [7.69, 6.39, 0.64], [9.86, 1.42, 6.96], [1.53, 2.99, 3.7], [5.06, 0.82, 10.08], [9.81, 1.37, 4.32], [4.06, 3.62, 2.65], [2.86, 2.56, 6.44], [2.87, 9.49, 7.33], [9.48, 3.86, 5.48], [1.11, 5.86, 0.47], [5.79, 8.74, 8.59], [3.8, 5.33, 4.68], [3.26, 0.8, 2.69], [8.65, 10.13, 2.0], [7.04, 6.08, 5.62], [7.84, 6.68, 8.08], [4.45, 9.13, 4.63], [5.77, 9.88, 2.4], [4.2, 7.08, 3.12], [6.72, 4.76, 2.77], [4.9, 6.2, 6.83], [7.09, 0.64, 6.15], [9.71, 4.08, 0.15], [5.62, 6.19, 9.27], [9.52, 6.34, 5.54], [9.07, 3.61, 2.78], [7.04, 3.86, 9.53]]}}, "density": {"method": "The volume that VASP's r²SCAN+rVV10 gave after the learned potential's quench.", "known_error": "It was 4% from the measured density (root mean square) in 45 oxide glasses and dense films.", "g_per_cm3": 7.97}, "thermal_conductivity": {"method": "Calculated by the harmonic theory of Allen and Feldman, in r²SCAN+rVV10 without spin, by our plane-wave PAW DFT code. That relaxed the cell's atoms again at its volume, to 0.003 eV/Å, and found its force constants by perturbation theory, at 500 eV and Γ. They were interpolated to 4×4×4 wavevectors, with the long-ranged forces of the Born charges. A mode's diffusivity sums its couplings to the others by the heat flux, and we gave that sum's delta function a Gaussian's standard deviation of 1.3 meV, which is four spacings of the lower half of the modes. The modes have Bose–Einstein statistics, and the structure is frozen at every temperature. Anharmonicity, the long free paths of sound waves, any electrons' heat and a film's interfaces are left out.", "known_error": "It usually reads low, and it failed its check on films. For about 55 bulk oxide glasses at room temperature, it gave a median 0.8 of the measured value, and 0.65 to 1.1 for eight in ten. About a quarter of those were measured as diffusivities, which we multiplied by our own heat capacities. For 19 oxide and nitride films the median was 0.8 too, but that range was 0.5 to 1.6, and it predicted the changes between one laboratory's films no better than assuming none. In–Zn and In–Ga–Zn oxides read 0.45 to 0.75, and no oxide of Hf or Zr could be checked. Other temperatures are nearly unchecked, and the cold values can be much lower still, as Si₃N₄'s was at 100 K.", "at_300_k_w_per_m_k": 0.994, "along_x_y_and_z_at_300_k_w_per_m_k": [0.97, 0.953, 1.06], "by_temperature_w_per_m_k": {"100 K": 0.402, "150 K": 0.606, "200 K": 0.774, "250 K": 0.901, "300 K": 0.994, "400 K": 1.11, "500 K": 1.18, "600 K": 1.22}}, "dielectric_response": {"method": "Perturbation theory in r²SCAN+rVV10 by our DFT code, on a shifted 2×2×2 mesh, with the ions' part from the harmonic modes at Γ. One soft mode can dominate that part in a cell.", "known_error": "These weren't themselves checked against measurements. In 356 oxide cells both constants were a median 2% above those of a method in VASP, whose static constant erred by about 25% against measured oxides. That one was 1.6 to 1.8 times too high for five of nine films with much La or Zr, and only 0.4 to 0.6 of the four highest measured constants, those of Nb₂O₅, SrTa₂O₆, LaLuO₃ and a bismuth borate.", "electronic_dielectric_constant": 4.07, "static_dielectric_constant": 20.0, "mean_born_charges_e": {"Al": 3.07, "Hf": 4.89, "O": -2.31}}, "run_times": ["r²SCAN+rVV10 relaxation, perturbation theory with a field and Allen–Feldman sums in our DFT code (98 atoms): 587 s on 16 vCPUs (AMD EPYC)."]}